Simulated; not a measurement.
{"formula": "NiIr5Ga6", "space_group": "P2/m", "property": "Mössbauer parameters", "of": {"nucleus": "193Ir"}, "method": {"name": "r²SCAN", "program": "dft", "known_error": "These runs use's own PAW data, which differ from the ground state's."}, "notes": ["Spin–orbit coupling is left out, which can move the gradients at and beside Ir. In our tests it moved some heavy elements' by next to nothing, and Bi's in Bi₂Se₃ by over half."], "structure": {"cell": {"a": 4.341, "b": 5.818, "c": 6.645, "beta": 102.77}, "sites": [["Ni", "1a", 0, 0, 0], ["Ir", "1b", 0, 0.5, 0], ["Ir", "2m", 0.3182, 0, 0.6702], ["Ir", "2n", 0.3235, 0.5, 0.6642], ["Ga", "2j", 0.5, 0.2453, 0], ["Ga", "4o", 0.1758, 0.2482, 0.3289]], "relaxed_in": "r²SCAN", "starting_structure": "a calculated one from the Alexandria database"}, "values": {"sites": {"Ir1": {"isomer_shift_mm_per_s": -0.8, "quadrupole_splitting_mm_per_s": -2.44, "Vzz_1e21_V_per_m2": -14.7, "asymmetry": 0.67, "Vzz_axis": "towards a neighbouring Ir"}, "Ir2": {"isomer_shift_mm_per_s": -0.79, "quadrupole_splitting_mm_per_s": -1.58, "Vzz_1e21_V_per_m2": -9.6, "asymmetry": 0.63, "Vzz_axis": "along b"}, "Ir3": {"isomer_shift_mm_per_s": -1.17, "quadrupole_splitting_mm_per_s": 2.37, "Vzz_1e21_V_per_m2": 15.3, "asymmetry": 0.13, "Vzz_axis": "at 51° to its shortest bond (to Ga)"}}, "mean_isomer_shift_mm_per_s": -0.95}, "ground_state": {"method": "r²SCAN", "program": "dft", "energy_above_hull_meV_per_atom": 30, "magnetic_order": "none"}, "notes_on_the_results": {"notes": ["The parameters are for atoms at rest. Velocities are for the γ ray of 73 keV. The splitting has the sign of eQVzz, for the ground level's tabulated quadrupole moment Q of +751 mb (Stone, IAEA, INDC(NDS)-0833, 2021). A site's number counts its element's sites in the structure's order.", "By Löwdin's projections in the DFT code, Ir1's d orbitals hold 8.19 electrons, and dxy + dx²−y² − (dxz + dyz)/2 − dz² is +0.04, with z along the axis of Vzz; Ir2's d orbitals hold 8.16 electrons, and dxy + dx²−y² − (dxz + dyz)/2 − dz² is +0.04, with z along the axis of Vzz; Ir3's d orbitals hold 8.15 electrons, and dxy + dx²−y² − (dxz + dyz)/2 − dz² is −0.05, with z along the axis of Vzz. These counts move charge from anions to cations, so they compare only between sites with like neighbours, and to about 0.03 electron. A positive imbalance makes Vzz more positive, but uneven p orbitals, which aren't counted, often outweigh it.", "The isomer shift is against Ir metal, from the density at the nucleus by a straight line that is fitted to the measured shifts of 7 sites. So few sites make the known error itself unsure, and five of them are complex ions, which we calculated in salts of our own choice."]}, "run_times": {"this_property": ["r²SCAN single point with electric field gradients (12 atoms, 1,170 k-points): 49 s on 16 vCPUs (Intel Xeon).", "r²SCAN single point with electric field gradients on a coarser k-mesh as a check (12 atoms, 546 k-points): 76 s on 4 vCPUs (Intel Xeon).", "r²SCAN single point (12 atoms, 546 k-points): 23 s on 16 vCPUs (AMD EPYC).", "Together these used 24 vCPU-minutes."]}}